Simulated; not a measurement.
{"formula": "YPtGa", "space_group": "Pnma", "property": "surface energy and work function", "of": {"face": "(1 0 1)", "termination": "YPt, with Y at 0.13 Å beneath it as cut"}, "method": {"name": "r²SCAN on a slab", "program": "dft", "known_error": "In our r²SCAN tests, work functions were 0.2 eV too low on average and up to 0.7 (37 faces of 16 crystals), and five elements' mean surface energies within 21% of measurement; compounds' are untested."}, "notes": ["The surface stress is rough: in our test on one face of a metal, it went from 0.8 to 1.9 N/m with the mesh and the thickness.", "The cut breaks 13.2 Y–Ga (3.15 to 3.23 Å), 13.2 Y–Pt (2.92 to 3.11 Å), 4.4 Pt–Ga (2.60 Å) and 4.4 Y–Y (3.55 Å) bonds per nm², for the two new faces together.", "The slab is bare and stoichiometric. A learned potential (PET-OMat) chose its cut and starting positions, from which r²SCAN relaxed it. A reconstruction may have been missed, and no other thickness was tried.", "The values leave out spin–orbit coupling."], "caution": "The crystal's structure or ground state is in some doubt; see the notes after the results.", "values": {"surface_energy_J_per_m2": 1.23, "work_function_eV": 3.24, "tensile_surface_stress_averaged_over_directions_N_per_m": 0.9, "outer_atoms_move_out_from_slab_middle_A": {"Y": -0.15, "Pt": -0.4}}, "structure": {"cell": {"a": 6.942, "b": 4.419, "c": 7.605}, "sites": [["Y", "4c", 0.0126, 0.25, 0.2008], ["Pt", "4c", 0.281, 0.25, 0.9052], ["Ga", "4c", 0.1761, 0.25, 0.5777]], "relaxed_in": "r²SCAN", "starting_structure": "a calculated one from the Materials Project", "slab": {"atoms": 36, "thickness_A": 15.4, "surface_cell": {"a": 4.42, "b": 10.3, "gamma": 90.0}}}, "ground_state": {"method": "r²SCAN", "program": "dft", "energy_above_hull_meV_per_atom": 0, "magnetic_order": "none"}, "notes_on_the_results": {"notes": ["The remaining notes are on the crystal's structure and ground state.", "Learned potentials relaxed some other structures of this formula and put them higher, and DFT didn't calculate them, so one may still be lower."]}, "run_times": {"this_property": ["The learned potential PET-OMat, first guess at the structure, which DFT may not use (12 atoms): 11 s on 4 vCPUs (AMD EPYC).", "The learned potential PET-OMat, screening and relaxations of candidate slabs, 3 runs (at most 112 atoms): from 38 s (1 face) to 3.0 min (13 faces) on 16 vCPUs, summing to 4.6 min.", "r²SCAN relaxation in a fixed cell, 3 runs (cell with vacuum): from 27 s (24 atoms, 45 k-points, 5 steps) to 66 s (36 atoms, 36 k-points, 5 steps) on 16 vCPUs (AMD EPYC), summing to 2.4 min.", "r²SCAN single point, 6 runs: from 18 s (12 atoms, 936 k-points) to 79 s (24 atoms, 104 k-points, cell with vacuum) on 16 vCPUs, summing to 4.1 min.", "Together these used 3.0 vCPU-hours.", "These runs were for 3 cuts of its faces together."]}}